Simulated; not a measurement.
{"formula": "KGdMo2O8", "space_group": "P-1", "property": "Bader charges", "method": {"name": "r²SCAN, with Bader's analysis of the density", "program": "our DFT code", "known_error": "In our tests on over 100 crystals, our DFT code's and VASP's mean charges of an element differed by 0.01 e in the median, and by about 0.3 e at most, in perchlorates, where our DFT code's match a calculation with all the electrons."}, "notes": ["Sites are numbered by element in the order of the structure's list, and are given only where an element's atoms differ by 0.05 e or more.", "A Bader charge is not an oxidation state: in a salt it's usually smaller, and in an alloy it also counts how the atoms share the space.", "Our own script averages the atoms' charges, and gives any maximum of the density on a bond between two like atoms of a non-metal or metalloid to those atoms.", "The remaining notes are on the crystal's structure and ground state.", "In a wide-gap oxide of Ti, V, Nb, Ta, Mo or W, the gap in r²SCAN is typically 0 to 15% below the measured edge of absorption, by our tests.", "r²SCAN can choose the wrong magnetic order, or give one to a crystal that really has none."], "caution": "The crystal's structure or ground state is in some doubt; see the notes after the results.", "structure": {"cell": {"a": 5.286, "b": 6.914, "c": 10.677, "alpha": 93.98, "beta": 103, "gamma": 112.46}, "sites": [["K", "2i", 0.19, 0.3055, 0.0567], ["Gd", "2i", 0.3075, 0.1866, 0.4382], ["Mo", "2i", 0.0424, 0.4279, 0.6714], ["Mo", "2i", 0.4249, 0.0618, 0.7832], ["O", "2i", 0.0544, 0.3573, 0.306], ["O", "2i", 0.175, 0.0595, 0.6295], ["O", "2i", 0.2387, 0.4102, 0.8185], ["O", "2i", 0.2544, 1.0018, 0.9042], ["O", "2i", 0.2727, 0.8124, 0.4147], ["O", "2i", 0.2827, 0.4831, 0.5679], ["O", "2i", 0.2882, 0.6945, 0.1579], ["O", "2i", 0.4301, 0.1267, 0.2493]], "relaxed_in": "r²SCAN", "starting_structure": "a calculated one from the Materials Project"}, "values": {"mean_charges_e": {"K": 0.89, "Gd": 2.27, "Mo": 2.74, "O": -1.08}, "charges_of_unlike_sites_e": {"O1": -1.06, "O2": -1.21, "O3": -0.94, "O4": -0.97, "O5": -1.18, "O6": -1.16, "O7": -1.0, "O8": -1.12}, "mean_basin_volumes_Å3": {"K": 19.0, "Gd": 14.1, "Mo": 10.0, "O": 15.0}}, "ground_state": {"method": "r²SCAN", "program": "our DFT code", "energy_above_hull_meV_per_atom": 0, "magnetic_order": "antiferromagnetic", "kind_of_order_is_decided_in_this_method": false}, "notes_on_the_results": {"notes": ["The remaining notes are on the crystal's structure and ground state.", "The magnetic order is undecided, since the lowest states are too close to rank with confidence."]}, "run_times": {"this_property": ["Our DFT code, r²SCAN single point with Bader charges (24 atoms, 126 k-points, spin-polarised): 2.0 min on 16 vCPUs (AMD EPYC)."]}}